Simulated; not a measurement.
{"formula": "Ag5In3", "space_group": "Cmmm", "property": "orbital make-up of the electronic states", "method": {"name": "r²SCAN, with Löwdin's projections of the states", "program": "our DFT code", "known_error": "In our tests on 61 crystals, our DFT code and VASP agreed within 0.05 eV on a centre and 1 point on a share nine times in ten, but another choice of orbitals often changes a share by 10 to 60% of itself, and typically moves a centre by 0.1 eV, or by 0.3 for an early metal's d and 0.7 for a metal's p."}, "notes": ["Our DFT code projects the states on free atoms' orbitals, made orthogonal by Löwdin's method, and our own script averages over energy, so counts and shares are approximate.", "A shell's centre is the mean energy of the middle 80% of its filled states, over all its element's atoms, and its marks are the means around their 10% and 90% points. Its count includes its share of the bonds, so a formally empty shell has one too.", "Energies are from the Fermi level, and states are counted down to −12 eV, or −17 for In 5s and In 5p. A shell may have gaps between its marks, so its centre is a mean and needn't be a level. Weight in a distant band can pull a mark far out, and the centre too.", "Densities of states are of both spins, and are converged to about 5%, except beside narrow peaks and in dips. Those at the Fermi level are averaged over about 0.1 eV, so beside a steep edge they take in its tail.", "The rest of the states lies in shells that aren't named, such as most elements' outer s, or in no orbital, as between the atoms. Most metals' empty p shells aren't projected on, so their neighbours' counts and shares take in part of that weight.", "These states are calculated without spin–orbit coupling, which would split In 5p."], "caution": "The crystal's structure or ground state is in some doubt; see the notes after the results.", "structure": {"cell": {"a": 8.233, "b": 8.621, "c": 4.338}, "sites": [["Ag", "2a", 0, 0, 0], ["Ag", "4e", 0.25, 0.25, 0], ["Ag", "4h", 0.2576, 0, 0.5], ["In", "2b", 0.5, 0, 0], ["In", "4j", 0, 0.2316, 0.5]], "relaxed_in": "r²SCAN", "starting_structure": "a calculated one from the Alexandria database"}, "values": {"filled_shells": {"Ag 4d": {"electrons_per_atom": 9.8, "centre_eV": -5.23, "lower_mark_eV": -6.2, "upper_mark_eV": -4.2}, "In 5s": {"electrons_per_atom": 1.3, "centre_eV": -5.83, "lower_mark_eV": -8.8, "upper_mark_eV": -1.1}, "In 5p": {"electrons_per_atom": 2.4, "centre_eV": -3.49, "lower_mark_eV": -7.2, "upper_mark_eV": -0.6}}, "states_at_the_fermi_level_per_eV_per_atom": 0.3, "mean_states_per_eV_per_atom_in_ranges_from_the_fermi_level": {"−1.5 to 0 eV": 0.3, "−0.3 to 0 eV": 0.32, "0 to 0.3 eV": 0.31, "0 to 1.5 eV": 0.3}, "shares_at_the_fermi_level_percent": {"In 5p": 50, "In 5s": 18, "Ag 4d": 11, "the rest": 21}, "states_at_the_fermi_level_per_eV_per_atom_of_its_element": {"Ag 4d": 0.052, "In 5s": 0.14, "In 5p": 0.41}}, "ground_state": {"method": "r²SCAN", "program": "our DFT code", "energy_above_hull_meV_per_atom": 41, "magnetic_order": "none"}, "notes_on_the_results": {"notes": ["Within 1.5 eV of the Fermi level the density of states, per eV and atom and averaged over about 0.1 eV, is highest (0.33) at +1.25 eV. Within 1.5 eV of the Fermi level it is lowest (0.27) at +0.45 eV.", "The remaining notes are on the crystal's structure and ground state.", "Another structure of this formula, one from Alexandria in space group C2/c, lies 17 meV per atom below the crystal."]}, "run_times": {"this_property": ["Our DFT code, r²SCAN single point with density of states (8 atoms, 288 k-points, 1,815-point k-mesh for the density of states): 23 s on 16 vCPUs (Intel Xeon)."]}}